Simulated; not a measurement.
{"formula": "Cu6AlSi", "space_group": "Pmm2", "property": "relaxed structure and formation energy", "method": {"name": "r²SCAN", "program": "dft", "known_error": "On alloys and other crystals with few anions or none in our tests, it missed measured formation enthalpies by 0.05 eV per atom and volumes by 1.5% on average. Its competing phases and elements may have used one too. Put on one zero, their energies agreed within 0.13 meV per atom in nine of ten, but about one magnetic run in fifty ended in another state."}, "notes": ["A learned potential took the relaxation's first steps, and DFT finished it. No distortion of lower symmetry was looked for, except any that an order of spins or orbitals brings, so the crystal may be unstable against one.", "The hull is built from a list of measured and predicted phases of these elements, in the same method. Most of those were relaxed by a learned potential and then loosely by DFT, which in a few left the potential's cell as it was.", "In our tests the cohesive energies of 22 transition metals missed by 0.4 eV per atom on average, and a compound carries its elements' errors in proportion.", "The states at the Fermi level are averaged over about 0.1 eV.", "A label such as Cu1 counts that element's sites, in the structure's order.", "The formation energy is relative to fcc Cu, fcc Al and diamond Si."], "caution": "Some of these results are doubtful; see the notes after them.", "structure": {"cell": {"a": 4.124, "b": 5.146, "c": 4.457}, "sites": [["Cu", "1a", 0, 0, 0], ["Cu", "1d", 0.5, 0.5, 0.3233], ["Cu", "2g", 0, 0.2445, 0.488], ["Cu", "2h", 0.5, 0.2463, 0.8206], ["Al", "1b", 0, 0.5, 0.9787], ["Si", "1c", 0.5, 0, 0.3213]], "relaxed_in": "r²SCAN", "before_relaxation": {"source": "a guess, made by putting other elements into another crystal's structure, and relaxing or resizing it with learned potentials", "space_group": "Pmm2", "cell": {"a": 4.141, "b": 5.149, "c": 4.425}, "sites": [["Cu", "1a", 0, 0, 0], ["Cu", "1d", 0.5, 0.5, 0.3264], ["Cu", "2g", 0, 0.2454, 0.4892], ["Cu", "2h", 0.5, 0.2462, 0.8263], ["Al", "1b", 0, 0.5, 0.9814], ["Si", "1c", 0.5, 0, 0.3288]]}}, "values": {"formation_energy_eV_per_atom": -0.129, "energy_above_hull_meV_per_atom": 12, "cohesive_energy_eV_per_atom": 4.08, "band_gap_eV": 0.0, "states_at_fermi_level_per_eV_per_atom": 0.27, "unenhanced_sommerfeld_coefficient_mJ_per_K2_per_mol_of_atoms": 0.65, "density_g_per_cm3": 7.66, "volume_Å3_per_atom": 11.82, "magnetic_order": "none", "dimensions_of_bonding": 3, "is_polar": true, "nearest_neighbours_Å": {"Cu–Cu": 2.51, "Cu–Si": 2.51, "Cu–Al": 2.54}, "neighbours": {"Cu1": "2 Si at 2.51 Å, 8 Cu (2 at 2.51, 4 at 2.55 and 2 at 2.61 Å) and 2 Al at 2.57 Å [anticuboctahedron]", "Cu2": "8 Cu (4 at 2.55, 2 at 2.57 and 2 at 2.59 Å), 2 Al at 2.57 Å and 2 Si at 2.57 Å [anticuboctahedron]", "Cu3": "8 Cu at 2.51 to 2.63 Å, 2 Si at 2.53 Å and 2 Al at 2.55 and 2.62 Å [anticuboctahedron]", "Cu4": "8 Cu at 2.54 to 2.61 Å, 2 Al at 2.54 Å and 2 Si at 2.56 and 2.57 Å [anticuboctahedron]", "Al": "12 Cu at 2.54 to 2.62 Å [anticuboctahedron]", "Si": "12 Cu at 2.51 to 2.57 Å [anticuboctahedron]"}, "shortest_distances_of_other_pairs_Å": {"Al–Si": 3.63}, "lowest_mixture_of_other_formulas": [{"formula": "Cu4Si", "space_group": "P2_13", "share_of_atoms": 0.586, "formation_energy_eV_per_atom": -0.081, "structure_is_from": "our own calculations"}, {"formula": "Cu9Al4", "space_group": "P-43m", "share_of_atoms": 0.406, "formation_energy_eV_per_atom": -0.23, "structure_is_from": "the Materials Project"}, {"formula": "Si", "share_of_atoms": 0.008}], "energy_above_that_mixture_meV_per_atom": 12}, "notes_on_the_results": {"notes": ["Learned potentials relaxed some other structures of this formula and put them higher, and DFT didn't calculate them, so one may still be lower. The nearest is in space group P4/mmm, and is estimated to lie about 10 meV per atom higher.", "The relaxed crystal is itself among the listed phases, one built by analogy with a form of Cu₆AlGe.", "No lower state came from starting with parallel spins."]}, "run_times": {"relaxation_and_ground_state": ["The learned potential PET-MAD, first guess at the structure, which DFT may not use (8 atoms): 15 s on 4 vCPUs (AMD EPYC).", "r²SCAN single point, 5 runs (8 atoms): from 9 s (96 k-points, spin-polarised) to 42 s (896 k-points) on 4 vCPUs (AMD EPYC), summing to 1.8 min.", "r²SCAN relaxation, 2 runs (8 atoms): 15 s (420 k-points, 6 steps) and 17 s (896 k-points, 5 steps) on 16 vCPUs (AMD EPYC).", "r²SCAN single point with band energies (8 atoms, 480 k-points, bands at 374 k-points): 16 s on 16 vCPUs (AMD EPYC).", "Together these used 21 vCPU-minutes."]}}